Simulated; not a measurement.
{"formula": "TiNbAuGa", "space_group": "Pmmm", "property": "Bader charges", "method": {"name": "r²SCAN, with Bader's analysis of the density", "program": "our DFT code", "known_error": "In our tests on over 100 crystals, our DFT code's and VASP's mean charges of an element differed by 0.01 e in the median, and by about 0.3 e at most, in perchlorates, where our DFT code's match a calculation with all the electrons."}, "notes": ["A Bader charge is not an oxidation state: in a salt it's usually smaller, and in an alloy it also counts how the atoms share the space.", "Our own script averages the atoms' charges, and gives any maximum of the density on a bond between two like atoms of a non-metal or metalloid to those atoms.", "Electrons between the atoms, as in an electride, count as an atom's unless the density has a maximum there.", "The values leave out spin–orbit coupling."], "caution": "The crystal's structure or ground state is in some doubt; see the notes after the results.", "structure": {"cell": {"a": 3.848, "b": 4.079, "c": 4.2}, "sites": [["Ti", "1a", 0, 0, 0], ["Nb", "1d", 0.5, 0, 0.5], ["Au", "1f", 0.5, 0.5, 0], ["Ga", "1g", 0, 0.5, 0.5]], "relaxed_in": "r²SCAN", "starting_structure": "a calculated one from the Alexandria database"}, "values": {"mean_charges_e": {"Ti": 1.28, "Nb": 0.61, "Au": -1.54, "Ga": -0.35}, "mean_basin_volumes_Å3": {"Ti": 10.6, "Nb": 16.3, "Au": 22.8, "Ga": 16.2}}, "ground_state": {"method": "r²SCAN", "program": "our DFT code", "energy_above_hull_meV_per_atom": 84, "magnetic_order": "antiferromagnetic"}, "notes_on_the_results": {"notes": ["The remaining notes are on the crystal's structure and ground state.", "Only some starts reach its moments, and DFT often gives such a metal moments that the real one lacks, so this one's may not be real."]}, "run_times": {"this_property": ["Our DFT code, r²SCAN single point with Bader charges (8 atoms, 1,584 k-points, spin-polarised): 70 s on 16 vCPUs (Intel Xeon)."]}}